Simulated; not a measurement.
{"formula": "MgCdSe2", "space_group": "P3m1", "property": "point defect", "of": {"defect": "Cd vacancy"}, "method": {"name": "r²SCAN+rVV10 supercell at one k-point, searched from several starting structures in PBEsol, corrected for its size, and set against HSE06's band edges", "program": "VASP 6.6.1, with our DFT code for the band edges and the permittivity, and pydefect 0.10.1 for the correction"}, "notes": ["Charges from +4 to −2 were calculated, in a supercell of 48 atoms whose images lie 11.0 Å apart. There, at one mean-value k-point, away from Γ, VASP relaxed 32 defect structures with PBEsol, and then, with r²SCAN+rVV10, the best at each charge that the defect held. A relaxation stops, often at its first step in the second functional, once it is predicted to gain under 4 meV more in the first or 8 meV in the second, and that gain is counted. One that runs out of steps may have up to 50 meV left. The size correction (after Kumagai and Oba) uses a static permittivity of 7.8 to 8.2 by axis.", "The remaining notes are on the crystal's structure and ground state.", "The gap in r²SCAN+rVV10 is typically 20 to 30% too narrow, by our tests."], "caution": "Some of these results are doubtful; see the notes after them.", "structure": {"cell": {"a": 4.262, "c": 6.922}, "sites": [["Mg", "1a", 0, 0, 0], ["Cd", "1b", "1/3", "2/3", 0.4932], ["Se", "1a", 0, 0, 0.6285], ["Se", "1b", "1/3", "2/3", 0.1111]], "relaxed_in": "r²SCAN+rVV10", "starting_structure": "a calculated one from the Open Quantum Materials Database"}, "values": {"stable_charges": null, "transition_levels": null, "formation_energy_with_fermi_level_at_valence_band_top_eV": null, "formation_energy_with_fermi_level_in_mid_gap_eV": null}, "ground_state": {"method": "r²SCAN+rVV10", "program": "our DFT code", "energy_above_hull_meV_per_atom": 13, "magnetic_order": "none"}, "notes_on_the_results": {"notes": ["The band edges are HSE06's, by our DFT code, 2.4 eV apart. Aligned by the mean electrostatic potential, HSE06's valence-band top lies 0.30 eV below r²SCAN+rVV10's, and its conduction-band bottom 0.18 eV above r²SCAN+rVV10's, whose gap is 1.88 eV with the supercell's settings. Unless it is said below, a deep level stays put while those edges move, so its depth changes by that edge's shift.", "The defect's levels aren't settled, since at a charge of +2 the whole cell rearranged. Started from the same rearrangement, the perfect supercell gains nothing that matters in PBEsol, so the rearrangement is the defect's own, and reaches too far for this cell.", "The study goes on without counting those runs of the defect, so none of the numbers below is settled. As the Fermi level rises through the gap, the defect's charge goes from +2 to 0, then −1, then −2. (+2/0) lies 0.22 eV above the valence-band top and 2.14 eV below the conduction-band bottom. It takes more than one electron at once, and there the charge +1 lies at most 0.22 eV higher (which is what a free hole adds to the charge of 0), so the size of any negative U isn't known. (0/−1) isn't settled: it comes out 0.35 eV above the valence-band top and 2.01 eV below the conduction-band bottom, but would move towards the trapped hole's level by as much as that one is too deep. The crossing (0/−2) doesn't depend on that, and lies 0.88 eV above the valence-band top. (−1/−2) lies 1.42 eV above the valence-band top and 0.94 eV below the conduction-band bottom: its hole traps itself on a single Se (one with 3 Mg neighbours). That comes from the closed shell's own orbital, counted from the band edge, which avoids the self-interaction that spreads such a carrier. This level moves with that edge, so HSE06's shift is no part of its depth.", "At a charge of −2, its 4 nearest Se (at first 2.64 Å away) move by 0.1 to 0.3 Å inwards. At a charge of 0, its 4 nearest Se (at first 2.64 Å away) move by 0.1 to 0.7 Å inwards, and two Se have formed a bond of 2.42 Å. At a charge of +2, one Se atom nearby moves 3.2 Å, into the empty site, and then has 3 Se at 2.57 Å. At a charge of −1 the defect has the trapped hole. 76% of its orbital is on one Se. The Se's 3 bonds to Mg, of 2.51 Å, lengthen by 0.12 Å. The Se moves 0.30 Å relative to those neighbours.", "Formation energy, not settled: 1.73 eV with the Fermi level in mid-gap (2.13 eV at the valence-band top and −0.39 eV at the conduction-band bottom), under the conditions of growth that favour the defect most, with a chemical potential, counted from the element at 0 K, of −1.39 eV for Cd, in equilibrium with solid CdSe from the Materials Project, solid MgSe from the Materials Project and solid MgSe₂ from the Materials Project. Under the conditions that favour it least, it costs 1.39 eV more. Where the energy is below zero, the defect would form until it had moved the Fermi level. These energies put the crystal 13 meV per atom above its competing phases of other formulas, which is within the functional's error, so it is taken as level with them, which narrows the chemical potentials' range or fixes them.", "At a charge of −1 the defect can capture an electron from the conduction-band bottom, which frees 0.94 eV. Its luminescence isn't settled, since its levels aren't, so these numbers are only for information. The atoms then move, by 4.0 amu^½ Å in mass-weighted distance, and give 0.44 eV to phonons, so the emission peaks at 0.50 eV. Of that relaxation, 0.10 eV is the correction for the cell's size, mostly for the ions' polarisation beyond it. The motion and its forces are only those within the cell. By the forces that set off that motion, the phonons' mean energy is 29 meV, and so the Huang–Rhys factor is 15. That makes the band 0.27 eV wide at half its height in the cold, and 0.38 eV at 300 K. The two states' parabolas cross 0.14 eV up, which is the classical barrier to capture without light. Any error in HSE06's gap passes into these energies.", "At a charge of +2, +1 and 0 at least one starting structure didn't settle, or rearranged the whole cell, and is left out. At a charge of 0 or above, the vacancy's holes can bond the anions around it in many ways. So further starting structures brought those anions together, or moved one towards the empty site. The most promising new structures, if any, were also relaxed in r²SCAN+rVV10, and count where it finds them clearly lower. A still lower one isn't ruled out. That near the valence-band top, and at so high a charge, (+2/0) may not lie in the gap at all, given the error of the correction for the cell's size.", "These further numbers aren't settled. Another state at a charge of +2 isn't counted, since the whole cell rearranged. If it is counted, then by r²SCAN+rVV10's own states, at +4, +3, +2, +1, 0, −1 and −2, without the trapped one, (+2/0) lies 0.63 eV above the valence-band top.", "At a charge of +2 it has in effect become Se on Cd's site beside a vacancy of Se. No barrier to that change was calculated, so a plain vacancy may persist, with other levels. Only the nearest neighbours are listed, so longer bonds may be left out."], "on_the_method": {"known_error": "This sort of defect wasn't checked systematically, but donors' levels deeper than 0.1 eV were 0.4 eV from measured ones on average, and anion vacancies' 0.6 eV; formation energies were 0.5 eV off for Schottky and Frenkel pairs, nearly all in halides, and a like calculation of neutral oxygen vacancies was 0.8 eV off."}}, "run_times": {"this_property": ["Our DFT code, r²SCAN single point, 2 runs (4 atoms): 7 s (108 k-points) and 9 s (450 k-points) on 4 vCPUs (AMD EPYC).", "Our DFT code, r²SCAN single point with band energies, 2 runs (4 atoms, 108 k-points): 6 s (bands at 3 k-points) and 8 s (bands at 69 k-points) on 4 vCPUs (AMD EPYC).", "Our DFT code, HSE06 single point (4 atoms, 108 k-points): 12 s on 16 vCPUs (Intel Xeon).", "Our DFT code, r²SCAN single point with band energies (4 atoms, 240 k-points, bands at 4 k-points): 10 s on 4 vCPUs (Intel Xeon).", "Our DFT code, r²SCAN DFPT Γ-point phonons, permittivity and Born charges with their ground state (4 atoms, 196 k-points, further k-points of its own for the field's response): 58 s on 4 vCPUs (Intel Xeon).", "pydefect, finite-size charge corrections, 38 runs: 2 to 3 s each on 4 vCPUs, summing to 80 s.", "Its runs, timed or not, include those on the perfect crystal, and any on an element, but not those behind its hull of competing phases."]}}